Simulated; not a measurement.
{"formula": "Y2MgSn", "space_group": "P4/mmm", "property": "optical response and colour of a metal", "method": {"name": "r²SCAN", "program": "dft", "known_error": "In our tests on 21 metals, its reflectance near 633 nm missed the measured one by 4 percentage points in the median, but by 19 to 28 in copper, TiN and AuAl₂, and in an earlier test by 38 in VN."}, "notes": ["The spectrum is that of independent particles, without local fields or spin–orbit coupling. The free electrons' damping isn't calculated, but taken as 0.1 eV. The transitions between bands are smeared by 0.1 eV, and their lifetimes, which would smooth peaks and dips, are left out.", "A reflectance is a flat surface's at normal incidence, and the colour is that of its mirror reflection in daylight. They and ε are means over polarisations. The film is free-standing and has that mean ε, and the sunlight is AM1.5G. The sphere is far smaller than the wavelength, and a value for a range is a mean over photon energy. The dip is the lowest clear local minimum from 390 to 750 nm, and its place is only rough.", "These are the figures of the magnetic order that is given, and can change much with that order. The plasma energy and colour can be far off if the moments are false.", "The lowest plasmon is taken as the first energy at which ε₁ rises through zero with an ε₂ under 2, or under 5 if that zero is sharp. The strongest peak of energy loss can lie far higher. Over 8 eV ε₁ often grazes zero, so the plasmon can be many eV wide, and another zero could have counted. Its energy hasn't been tested against measurement.", "The remaining notes are on the crystal's structure and ground state.", "r²SCAN can give a metal moments that are too large, or that the real one lacks, and can choose the wrong order."], "values": {"unscreened_plasma_energy_of_free_electrons_eV": 3.6, "least_unscreened_plasma_energy_over_polarisations_eV": 3.0, "polarisation_of_plasmon_and_onset": "across c", "lowest_plasmon_eV": 13.01, "interband_onset_eV": null, "reflectance_percent": {"450 nm": 49, "550 nm": 47, "633 nm": 47, "650 nm": 48}, "permittivity_at_633_nm": {"ε1": 2.6, "ε2": 16}, "dip_in_reflectance": {"wavelength_nm": 500, "reflectance_percent": 45}, "interband_ε2": {"0.5 eV": 21, "0.75 eV": 22, "1 eV": 23, "1.25 eV": 20, "1.5 eV": 18, "2 eV": 16, "3 eV": 14, "5 eV": 7.6}, "colour_CIELAB": {"L*": 74, "a*": 2, "b*": -2, "C*": 3}, "sunlight_absorbed_by_an_opaque_piece_percent": 49, "daylight_through_a_10_nm_film_percent": 29, "width_of_hyperbolic_range_eV": 0.0, "absorption_of_a_small_sphere_in_water_um2_per_um3": {"400 to 700 nm": 16, "700 to 1350 nm": 6.9}, "mean_interband_ε2_from_800_to_2500_nm": 21}, "structure": {"cell": {"a": 4.892, "c": 4.42}, "sites": [["Y", "2e", 0, 0.5, 0.5], ["Mg", "1a", 0, 0, 0], ["Sn", "1c", 0.5, 0.5, 0]], "relaxed_in": "r²SCAN", "starting_structure": "a calculated one from the Alexandria database"}, "ground_state": {"method": "r²SCAN", "program": "dft", "energy_above_hull_meV_per_atom": 109, "magnetic_order": "antiferromagnetic"}, "notes_on_the_results": {"notes": ["The free electrons' plasma energy is 3.60 eV (3.9 across c and 3.0 along c). The plasmon is given for light polarised across c, where the crystal conducts best. That polarisation's ε₁ first rises through zero at 0.82 eV, but with an ε₂ of 22 that is too damped to count as a plasmon. The lowest zero that is sharp, or has little loss, is the plasmon at 13.01 eV.", "For light polarised across c, the ε₂ of the transitions between bands is already over 1 at 0.3 eV, the lowest energy that is looked at, so no onset is given. A clear window, in which it stays under 1 just above the plasmon, is looked for only where the plasmon lies under 5 eV.", "At 633 nm, depending on the polarisation, it reflects 49% across c and 43% along c, a contrast of 6 points.", "The absorption of a small sphere of it in water has no strong, clear peak between 0.5 and 5 eV, but rises to 68 μm² per μm³ by 5 eV. The sphere's plasmon needs ε₁ near −3.5 and a small ε₂.", "From 4.03 eV to 4.80 eV, ε₁ is negative for one polarisation and positive for another, and that is the widest of several such stretches. But to count as hyperbolic it has to be larger in size than ε₂ in both, and no such range is 0.05 eV wide. Within that stretch it comes nearest at 4.24 eV, where ε is −2.9 + 10i across c and 1.1 + 7.5i along c."]}, "run_times": {"this_property": ["r²SCAN single point with independent-particle optics (8 atoms, 980 k-points, 245-point k-mesh for the optics, 127 bands, k·p interpolation between the k-points, spin-polarised): 50 s on 16 vCPUs (AMD EPYC)."]}}